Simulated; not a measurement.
{"formula": "Ba2NiPdZn6", "space_group": "Fm-3m", "property": "Bader charges", "method": {"name": "r²SCAN, with Bader's analysis of the density", "program": "our DFT code", "known_error": "In our tests on over 100 crystals, our DFT code's and VASP's mean charges of an element differed by 0.01 e in the median, and by about 0.3 e at most, in perchlorates, where our DFT code's match a calculation with all the electrons."}, "notes": ["A Bader charge is not an oxidation state: in a salt it's usually smaller, and in an alloy it also counts how the atoms share the space.", "Our own script averages the atoms' charges, and gives any maximum of the density on a bond between two like atoms of a non-metal or metalloid to those atoms.", "Electrons between the atoms, as in an electride, count as an atom's unless the density has a maximum there."], "structure": {"cell": {"a": 9.607}, "sites": [["Ba", "8c", 0.25, 0.25, 0.25], ["Ni", "4a", 0, 0, 0], ["Pd", "4b", 0.5, 0.5, 0.5], ["Zn", "24e", 0.242, 0, 0]], "relaxed_in": "r²SCAN", "starting_structure": "a calculated one from the Alexandria database"}, "values": {"mean_charges_e": {"Ba": 1.21, "Ni": -0.7, "Pd": -1.05, "Zn": -0.11}, "mean_basin_volumes_Å3": {"Ba": 27.5, "Ni": 16.4, "Pd": 23.5, "Zn": 21.1}}, "ground_state": {"method": "r²SCAN", "program": "our DFT code", "energy_above_hull_meV_per_atom": 57, "magnetic_order": "none"}, "run_times": {"this_property": ["Our DFT code, r²SCAN single point with Bader charges (10 atoms, 432 k-points): 26 s on 4 vCPUs (AMD EPYC)."]}}